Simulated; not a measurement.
{"formula": "Y5PdTe4", "space_group": "I4/m", "property": "band gap", "method": {"name": "HSE06, without phonons or spin–orbit coupling", "program": "dft", "known_error": "In our tests HSE06 left no gap in two magnets that are measured to have one of about 1 eV or more."}, "notes": ["The calculation keeps the crystal's symmetry, so it could miss a gap that needs orbitals or charges to order, or atoms to pair."], "caution": "The crystal's structure or ground state is in some doubt; see the notes after the results.", "structure": {"cell": {"a": 9.617, "c": 6.128}, "sites": [["Y", "2a", 0, 0, 0], ["Y", "8h", 0.2294, 0.4043, 0], ["Pd", "2b", 0, 0, 0.5], ["Te", "8h", 0.0889, 0.6923, 0]], "relaxed_in": "r²SCAN+rVV10", "starting_structure": "a calculated one from the Alexandria database"}, "values": {"band_gap_eV": 0.0}, "ground_state": {"method": "r²SCAN+rVV10", "program": "dft", "energy_above_hull_meV_per_atom": 30, "band_gap_eV": 0.0, "band_gap_with_spin_orbit_eV": 0.0, "magnetic_order": "ferromagnetic", "kind_of_order_is_decided_in_this_method": false}, "notes_on_the_results": {"notes": ["Neither spin has a gap at the Fermi level in HSE06.", "The remaining notes are on the crystal's structure and ground state.", "The magnetic order is undecided, since the lowest states are too close to rank with confidence. DFT often gives a metal weak moments that the real one lacks, so this one's may not be real."]}, "run_times": {"this_property": ["HSE06 single point with band energies (10 atoms, 81 k-points, bands at 9 k-points, spin-polarised): 82 s on 16 vCPUs (AMD EPYC).", "PBEsol+U single point (10 atoms, 3×3×3 k-mesh, spin-polarised): 9 s on 4 vCPUs (AMD EPYC).", "HSE06 single point (10 atoms, 81 k-points, spin-polarised): 43 s on 16 vCPUs (AMD EPYC).", "Together these used 34 vCPU-minutes."]}}